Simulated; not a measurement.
{"formula": "ScBO3", "space_group": "R-3c", "property": "band gap's change with temperature", "method": {"name": "the non-adiabatic theory of Allen, Heine and Cardona, with r²SCAN's electrons and harmonic phonons from displaced atoms in a supercell, and a learned potential's thermal expansion", "program": "VASP 6.6.1, with our DFT code for the Born charges, the electronic permittivity and the expansion's effect on the gap; UPET 0.3.1 for the learned potentials; phonopy 4.13.0 to test the phonons; and our own scripts for the force constants, the longest polar waves, Fröhlich's estimate and the expansion", "known_error": "In our tests on tetrahedral group IV, III–V and II–VI semiconductors, 12 slopes near 300 K were typically 12% off measurement, mostly too gentle, and 15 zero-point shifts 40% off (most against the values in Miglio et al., arXiv:2011.12765), mostly too large in size, but other crystals may err far more: in LiH the method missed nearly all of the gap's measured fall from 0 to 300 K."}, "notes": ["Each shift, and each change of the cell, is from the static crystal, whose atoms are at rest. A band edge's shift is positive upward in energy. The edges' wave vectors are the ground state's, and a real or warm crystal may order its valleys otherwise. Excitons, spin–orbit coupling and the phonons' anharmonicity are left out.", "The thermal expansion is by the quasi-harmonic approximation to first order, in the learned potential PET-OMAD, on a structure that the potential relaxed and DFT didn't. Its strains are put on the cell that is given, and DFT gives their effect on the gap.", "Such potentials' expansions are typically 10 to 20% off measurement, and sometimes far more, and they often err on which axis expands more.", "The phonons were calculated in one supercell, of 80 atoms and with one wave vector for its electrons, and interpolated to a mesh of 16×16×16, with a correction for longer polar waves.", "A broadening of the levels by 20 meV leaves the polar phonons' part of the slope unsure by about 20%, and usually too steep.", "Fröhlich's binding, αħω, is what the field of the polar phonons alone would give a carrier at its band edge, and is only for comparison. Its mass is the square of the mean of √m over directions and over the edge's bands, a polar phonon's energy from the edge.", "A band edge's k is in the reciprocal vectors of the cell that is given.", "The gap at 300 K is the ground state's gap plus the shift, so it has that gap's error.", "The remaining notes are on the crystal's structure and ground state.", "The gap in r²SCAN is typically 20 to 30% too narrow, by our tests."], "structure": {"cell": {"a": 4.763, "c": 15.302}, "sites": [["Sc", "6b", 0, 0, 0], ["B", "6a", 0, 0, 0.25], ["O", "18e", 0.2893, 0, 0.25]], "relaxed_in": "r²SCAN", "starting_structure": "a measured one from the Crystallography Open Database"}, "values": {"slope_at_300_K_meV_per_K": -0.7, "zero_point_shift_meV": -692, "shift_at_300_K_meV": -788, "change_from_0_to_300_K_meV": -96, "band_gap_at_300_K_in_r²SCAN_eV": 4.02, "by_vibrations_at_a_fixed_lattice": {"slope_at_300_K_meV_per_K": -0.61, "zero_point_shift_meV": -649, "shift_at_300_K_meV": -732}, "by_thermal_expansion": {"slope_at_300_K_meV_per_K": -0.09, "zero_point_shift_meV": -43, "shift_at_300_K_meV": -56}, "valence_edge_at_a_fixed_lattice": {"at": "the zone-boundary point k = (0, 0.5, 1)", "slope_at_300_K_meV_per_K": 0.41, "zero_point_shift_meV": 379, "shift_at_300_K_meV": 438}, "conduction_edge_at_a_fixed_lattice": {"at": "the zone-boundary point k = (0, 0.5, 1)", "slope_at_300_K_meV_per_K": -0.2, "zero_point_shift_meV": -270, "shift_at_300_K_meV": -294}, "frohlich_coupling": {"hole": 4.6, "electron": 3.3}, "frohlich_binding_meV": {"hole": 377, "electron": 269}, "frohlich_mass_m_e": {"hole": 3.1, "electron": 1.6}, "mean_electronic_permittivity": 3.6, "mean_static_permittivity": 12.6, "mean_polar_phonon_meV": 83, "mean_phonon_meV": 67, "rms_displacement_along_one_axis_pm": {"B": {"0 K": 5.1, "300 K": 6.7}, "O": {"0 K": 5.4, "300 K": 7.5}, "Sc": {"0 K": 4.1, "300 K": 6.5}}, "volume_change_in_a_learned_potential_percent": {"0 K": 0.93, "300 K": 1.29}, "axes_change_at_300_K_in_a_learned_potential_percent": {"a": 0.19, "c": 0.92}}, "ground_state": {"method": "r²SCAN", "program": "our DFT code", "energy_above_hull_meV_per_atom": 0, "band_gap_eV": 4.81, "magnetic_order": "none"}, "notes_on_the_results": {"notes": ["A second learned potential, PET-MAD, gives its own expansion, likewise of a structure that it relaxed, which moves the gap by −38 meV at 0 K and −48 meV at 300 K, with a slope of −0.073 meV/K.", "Halving that mesh moves the shifts at 0 and 300 K by 6 and 9 meV, and the slope by 0.03 meV/K.", "In VASP's runs for the vibrations, the gap between the wave vectors of the ground state's edges is 4.84 eV before any shift."]}, "run_times": {"this_property": ["Our DFT code, r²SCAN single point, 8 runs (10 atoms): from 6 s (108 k-points) to 8 s (432 k-points) on 4 vCPUs (AMD EPYC), summing to 56 s.", "Our DFT code, r²SCAN DFPT permittivity and Born charges with their ground state (10 atoms, 108 k-points, further k-points of its own for the field's response): 12 s on 4 vCPUs (AMD EPYC).", "The learned potential PET-OMAD, relaxation, and quasi-harmonic phonons in supercells (10-atom unit cell): 55 s on 4 vCPUs (Intel Xeon).", "Our DFT code, r²SCAN single point with band energies, 10 runs (10 atoms, 108 k-points): from 4 s (bands at 22 k-points) to 6 s (bands at 3 k-points) on 4 vCPUs (AMD EPYC), summing to 54 s.", "The learned potential PET-MAD, relaxation, and quasi-harmonic phonons in supercells (10-atom unit cell): 71 s on 4 vCPUs (Intel Xeon)."]}}